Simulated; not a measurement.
{"formula": "Ca2Zn2Bi3", "space_group": "C2/m", "property": "Bader charges", "method": {"name": "r²SCAN+rVV10, with Bader's analysis of the density", "program": "our DFT code", "known_error": "In our tests on over 100 crystals, our DFT code's and VASP's mean charges of an element differed by 0.01 e in the median, and by about 0.3 e at most, in perchlorates, where our DFT code's match a calculation with all the electrons."}, "notes": ["Sites are numbered by element in the order of the structure's list, and are given only where an element's atoms differ by 0.05 e or more.", "A Bader charge is not an oxidation state: in a salt it's usually smaller, and in an alloy it also counts how the atoms share the space.", "Our own script averages the atoms' charges, and gives any maximum of the density on a bond between two like atoms of a non-metal or metalloid to those atoms.", "Electrons between the atoms, as in an electride, count as an atom's unless the density has a maximum there.", "The values leave out spin–orbit coupling."], "caution": "The crystal's structure or ground state is in some doubt; see the notes after the results.", "structure": {"cell": {"a": 16.799, "b": 4.592, "c": 12.425, "beta": 126.14}, "sites": [["Ca", "4i", 0.0863, 0, 0.4316], ["Ca", "4i", 0.2419, 0, 0.8405], ["Zn", "4i", 0.0949, 0, 0.1662], ["Zn", "4i", 0.4604, 0, 0.1919], ["Bi", "4i", 0.1166, 0, 0.9627], ["Bi", "4i", 0.3335, 0, 0.6743], ["Bi", "4i", 0.4034, 0, 0.3637]], "relaxed_in": "r²SCAN+rVV10", "starting_structure": "a calculated one from the Alexandria database"}, "values": {"mean_charges_e": {"Ca": 1.39, "Zn": 0.19, "Bi": -1.06}, "charges_of_unlike_sites_e": {"Zn1": 0.22, "Zn2": 0.16, "Bi1": -1.07, "Bi2": -1.02, "Bi3": -1.08}, "mean_basin_volumes_Å3": {"Ca": 15.3, "Zn": 19.2, "Bi": 41.5}}, "ground_state": {"method": "r²SCAN+rVV10", "program": "our DFT code", "energy_above_hull_meV_per_atom": 40, "magnetic_order": "none"}, "notes_on_the_results": {"notes": ["The remaining notes are on the crystal's structure and ground state.", "The ground state's bands, in r²SCAN+rVV10, touch or overlap only slightly, and that functional can close a real gap.", "Spin–orbit coupling takes the ground state's density of states at the Fermi level from 0.02 to 0.06 per eV per atom."]}, "run_times": {"this_property": ["Our DFT code, r²SCAN+rVV10 single point with Bader charges (14 atoms, 240 k-points): 25 s on 16 vCPUs (AMD EPYC)."]}}